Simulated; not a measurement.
{"formula": "TiCuIn2", "space_group": "P4/mmm", "property": "optical response and colour of a metal", "method": {"name": "r²SCAN", "program": "dft", "known_error": "In our tests on 21 metals, its reflectance near 633 nm missed the measured one by 4 percentage points in the median, but by 19 to 28 in copper, TiN and AuAl₂, and in an earlier test by 38 in VN."}, "notes": ["The spectrum is that of independent particles, without local fields or spin–orbit coupling. The free electrons' damping isn't calculated, but taken as 0.1 eV. The transitions between bands are smeared by 0.1 eV, and their lifetimes, which would smooth peaks and dips, are left out.", "A reflectance is a flat surface's at normal incidence, and the colour is that of its mirror reflection in daylight. They and ε are means over polarisations. The film is free-standing and has that mean ε, and the sunlight is AM1.5G. The sphere is far smaller than the wavelength, and a value for a range is a mean over photon energy. The dip is the lowest clear local minimum from 390 to 750 nm, and its place is only rough.", "r²SCAN puts the filled d bands of Cu too high, so any transitions from them begin too low, in a true metal by some tenths of an eV. These are the figures of the magnetic order that is given, and can change much with that order. The plasma energy and colour can be far off if the moments are false.", "The lowest plasmon is taken as the first energy at which ε₁ rises through zero with an ε₂ under 2, or under 5 if that zero is sharp. The strongest peak of energy loss can lie far higher. Over 8 eV ε₁ often grazes zero, so the plasmon can be many eV wide, and another zero could have counted. Its energy hasn't been tested against measurement."], "caution": "The crystal's structure or ground state is in some doubt; see the notes after the results.", "values": {"unscreened_plasma_energy_of_free_electrons_eV": 3.64, "least_unscreened_plasma_energy_over_polarisations_eV": 3.33, "polarisation_of_plasmon_and_onset": "along c", "lowest_plasmon_eV": 13.37, "interband_onset_eV": null, "reflectance_percent": {"450 nm": 42, "550 nm": 48, "633 nm": 47, "650 nm": 46}, "permittivity_at_633_nm": {"ε1": 8.4, "ε2": 18}, "dip_in_reflectance": {"wavelength_nm": 450, "reflectance_percent": 42}, "interband_ε2": {"0.5 eV": 48, "0.75 eV": 28, "1 eV": 18, "1.25 eV": 19, "1.5 eV": 18, "2 eV": 18, "3 eV": 15, "5 eV": 10}, "colour_CIELAB": {"L*": 74, "a*": -1, "b*": 5, "C*": 5}, "sunlight_absorbed_by_an_opaque_piece_percent": 49, "daylight_through_a_10_nm_film_percent": 25, "width_of_hyperbolic_range_eV": 0.0, "absorption_of_a_small_sphere_in_water_um2_per_um3": {"400 to 700 nm": 12, "700 to 1350 nm": 6.2}, "mean_interband_ε2_from_800_to_2500_nm": 24}, "structure": {"cell": {"a": 4.232, "c": 3.973}, "sites": [["Ti", "1a", 0, 0, 0], ["Cu", "1c", 0.5, 0.5, 0], ["In", "2e", 0, 0.5, 0.5]], "relaxed_in": "r²SCAN", "starting_structure": "a calculated one from the Alexandria database"}, "ground_state": {"method": "r²SCAN", "program": "dft", "energy_above_hull_meV_per_atom": 59, "magnetic_order": "antiferromagnetic", "kind_of_order_is_decided_in_this_method": false}, "notes_on_the_results": {"notes": ["The free electrons' plasma energy is 3.64 eV (3.3 across c and 4.2 along c). The plasmon is given for light polarised along c, where the crystal conducts best. That polarisation's ε₁ first rises through zero at 1.12 eV, but with an ε₂ of 19 that is too damped to count as a plasmon. The lowest zero that is sharp, or has little loss, is the plasmon at 13.37 eV.", "Up to 8 eV, the mean ε₂ of the transitions between bands has a local peak of 25 at 3.7 eV. For light polarised along c, the ε₂ of the transitions between bands is already over 1 at 0.3 eV, the lowest energy that is looked at, so no onset is given. A clear window, in which it stays under 1 just above the plasmon, is looked for only where the plasmon lies under 5 eV.", "At 633 nm, depending on the polarisation, it reflects 48% across c and 43% along c, a contrast of 5 points.", "The absorption of a small sphere of it in water has no strong, clear peak between 0.5 and 5 eV, but rises to 50 μm² per μm³ by 5 eV. The sphere's plasmon needs ε₁ near −3.5 and a small ε₂.", "From 0.98 eV to 1.12 eV, ε₁ is negative for one polarisation and positive for another, and that is the widest of several such stretches. But to count as hyperbolic it has to be larger in size than ε₂ in both, and no such range is 0.05 eV wide. Within that stretch it comes nearest at 1.05 eV, where ε is 3.4 + 18i across c and −3.3 + 20i along c.", "The remaining notes are on the crystal's structure and ground state.", "The magnetic order is undecided, since the lowest states are too close to rank with confidence. Only some starts reach its moments, and DFT often gives such a metal moments that the real one lacks, so this one's may not be real."]}, "run_times": {"this_property": ["r²SCAN single point with independent-particle optics (8 atoms, 1,408 k-points, 704-point k-mesh for the optics, 111 bands, k·p interpolation between the k-points, spin-polarised): 59 s on 16 vCPUs (AMD EPYC)."]}}